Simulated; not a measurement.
{"formula": "Mn3Sn", "space_group": "P6_3/mmc", "property": "dilute substitutional solute", "of": {"solute": "Zn"}, "method": {"name": "r²SCAN supercell, relaxed in a fixed cell and corrected for its strain", "program": "dft", "known_error": "In pure non-magnetic metals, plain r²SCAN missed 22 measured heats of solution by 0.13 eV on average and up to 0.5, 32 changes of volume by 0.6 Å³ and up to 3.8, with transition metals' the worst, and 18 bindings with a vacancy by 0.07 eV and up to 0.2, and all three heats at saturation were 0.3 to 0.7 eV too high; no compound was checked; no magnet was checked in this functional."}, "notes": ["One atom of Zn took the place of one of Mn or Sn in an antiferromagnetic supercell of 64 atoms that repeats every 10.9 Å, and the atoms were relaxed in the fixed cell. Each of six unlike sites was calculated.", "No site between the atoms was calculated. Each relaxation kept its starting symmetry, so a lower form with less would have been missed. Zero-point motion and the entropy of vibrations are left out.", "The values leave out spin–orbit coupling.", "The remaining notes are on the crystal's structure and ground state.", "A real form can lie above another if it is made at high pressure or temperature. DFT can also misrank two forms, as r²SCAN puts rutile above anatase, and hcp Co above bcc.", "r²SCAN can give a metal moments that are too large, or that the real one lacks, and can choose the wrong order.", "r²SCAN's large moments on Mn made several metals' volumes over 5% too large in our tests."], "caution": "The crystal's structure or ground state is in some doubt; see the notes after the results.", "structure": {"cell": {"a": 5.744, "c": 4.621}, "sites": [["Mn", "6h", 0.8381, 0.6762, 0.25], ["Sn", "2c", "1/3", "2/3", 0.25]], "relaxed_in": "r²SCAN", "starting_structure": "a measured one from the Crystallography Open Database"}, "values": {"replaces": "Mn", "heat_of_solution_from_its_element_eV": 0.09, "chemical_potential_of_the_replaced_atom_for_that_heat_from_its_element_eV": 0.0, "heat_of_solution_at_saturation_eV": 0.37, "change_of_volume_Å3_per_solute_atom": -0.2}, "ground_state": {"method": "r²SCAN", "program": "dft", "energy_above_hull_meV_per_atom": 17, "magnetic_order": "antiferromagnetic"}, "notes_on_the_results": {"notes": ["Its heat of solution on Mn is 0.09 eV, counted from hcp Zn (space group P6_3/mmc). That is for the growth of the host that favours the solute most, with a chemical potential, counted from the element at 0 K, of 0.00 eV for Mn, in equilibrium with solid Mn₃Sn₂ from the Materials Project. It would be 0.09 eV on Mn, 0.11 eV on Sn, 0.11 eV on Mn, 0.17 eV on Mn and 0.22 eV on Sn, in the growth that favours each. At saturation the heat on Mn is 0.37 eV, with chemical potentials, counted from the elements at 0 K, of −0.28 eV for Zn and 0.00 eV for Mn, in equilibrium with solid Mn₃Sn₂ from the Materials Project and solid Mn₂Zn from our own calculations. The higher that is, the less dissolves.", "Relaxing moves the nearest atoms: 8 Mn by 0.01 Å inwards on average; 4 Sn by 0.02 Å outwards on average. By the cell's stress and the host's bulk modulus, each atom of Zn would hardly change the crystal's volume, by −0.2 Å³. The Zn has next to no moment.", "The remaining notes are on the crystal's structure and ground state.", "The crystal lies 17 meV per atom above another structure of this formula, one built by analogy with a form of Ni₃Sn, in space group Pm-3m.", "A non-collinear magnetic order, of which none was calculated, is likely to be lower.", "In its magnetic order, a distortion strains the crystal by up to 0.4% and shifts atoms by up to 0.04 Å, which is averaged out in the structure that is given."]}, "run_times": {"this_property": ["Choice of a supercell: 2 s on 16 vCPUs (Intel Xeon).", "r²SCAN single point, 9 runs (spin-polarised): from 65 s (16 atoms, 756 k-points) to 11 min (64 atoms, 189 k-points) on 16 vCPUs (AMD EPYC), summing to 53 min.", "r²SCAN relaxation in a fixed cell, 12 runs (64 atoms, 16 k-points, spin-polarised): from 81 s (4 steps) to 2.4 min (5 steps) on 16 vCPUs (AMD EPYC), summing to 22 min.", "Together these used 20 vCPU-hours.", "Its runs, timed or not, include those on the perfect crystal, but not any shared ones behind its elements' energies and its competing phases."]}}